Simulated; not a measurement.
{"formula": "Ag3UCl2F6", "space_group": "C2/m", "property": "magnetic ground state among collinear orders", "method": {"name": "r²SCAN+U (U = 1 eV on uranium)", "program": "dft", "known_error": "On oxides and halides of Ce and uranium we have tested it on only two measured magnets, which are too few to give its error."}, "notes": ["The moments are spins alone, and a site's is that within a sphere whose radius is about 0.4 of its atom's shortest bond.", "The values with spin–orbit coupling rest on a further run, with no atom moved and the spins started along c. All the others leave it out. A small change in an actinide's spin doesn't show that the coupling matters little.", "The moments on uranium are the spins alone, without the orbital moment, which opposes the spin and is usually as large or larger. The real moments on uranium, and their order, may be quite different, or they may vanish.", "In our tests on UO₂, CeO₂ and CeF₃, the gap in r²SCAN+U was about 1 to 3 eV too narrow (against the measured gaps in Chen and Kaltsoyannis, J. Phys. Chem. C 126, 11426, 2022; Lukens et al., Chemical Science, 2023; and Itoh et al., Journal of Luminescence, 2009).", "With spin–orbit coupling a gap in r²SCAN+U is usually too narrow, so it needn't be nearer the real one than the gap without."], "caution": "Some of these results are doubtful; see the notes after them.", "values": {"magnetic_order": "ferromagnetic", "kind_of_order_is_decided_in_this_method": false, "net_moment_μB_per_formula_unit": 1.0, "magnetisation_T": 0.049, "site_moments_μB": {"U": 0.88}, "with_spin_orbit": {"sizes_of_spin_moments_μB": {"U": 0.82}, "net_spin_moment_μB_per_formula_unit": 0.94}, "without_it_on_the_same_k_points": {"sizes_of_spin_moments_μB": {"U": 0.88}, "net_spin_moment_μB_per_formula_unit": 1.0}}, "structure": {"cell": {"a": 13.746, "b": 7.246, "c": 4.757, "beta": 93.03}, "sites": [["Ag", "2a", 0, 0, 0], ["Ag", "4f", 0.25, 0.25, 0.5], ["U", "2d", 0, 0.5, 0.5], ["Cl", "4i", 0.1751, 0, 0.2152], ["F", "4i", 0.3769, 0, 0.7358], ["F", "8j", 0.0639, 0.2916, 0.7489]], "relaxed_in": "r²SCAN+U (U = 1 eV on uranium)", "starting_structure": "a calculated one from the Alexandria database"}, "ground_state": {"method": "r²SCAN+U", "program": "dft", "energy_above_hull_meV_per_atom": 38}, "notes_on_the_results": {"notes": ["The lowest orders that were compared lie within 1 meV per magnetic atom of each other, so in this method the crystal would order only below about 10 K, if at all, unless other pairs of spins couple more strongly.", "The magnetic order is undecided, since the lowest states are too close to rank with confidence. One of them has opposed spins and no net moment, and the values are for another.", "No state is clearly lower than this one, of those found from 11 collinear starts. With the full k-points, and relaxed only where that promised a gain, the best other state, in which the share of U–U pairs that are opposed is all at 4.76 Å, none at 7.25 Å and all at 7.77 Å, lies 0.1 meV per U lower. That is so slight that parallel spins are shown by convention.", "The electrons with a U may settle in several states, and this is the lowest that a search found in this cell."]}}